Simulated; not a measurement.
{"formula": "Tl2H2S", "space_group": "C2/m", "property": "orbital make-up of the electronic states", "method": {"name": "r²SCAN+rVV10, with Löwdin's projections of the states", "program": "our DFT code", "known_error": "In our tests on 61 crystals, our DFT code and VASP agreed within 0.05 eV on a centre and 1 point on a share nine times in ten, but another choice of orbitals often changes a share by 10 to 60% of itself, and typically moves a centre by 0.1 eV, or by 0.3 for an early metal's d and 0.7 for a metal's p."}, "notes": ["Our DFT code projects the states on free atoms' orbitals, made orthogonal by Löwdin's method, and our own script averages over energy, so counts and shares are approximate.", "A shell's centre is the mean energy of the middle 80% of its filled states, over all its element's atoms, and its marks are the means around their 10% and 90% points. Its count includes its share of the bonds, so a formally empty shell has one too.", "Energies are from the valence-band top, and states are counted down to −12 eV, or −17 for Tl 6s, Tl 6p and S 3p. A shell may have gaps between its marks, so its centre is a mean and needn't be a level. Weight in a distant band can pull a mark far out, and the centre too.", "The shares of the highest filled and the lowest empty state are means over any states that are degenerate with them. Those within 0.3 eV can differ, since a flatter band nearby can outweigh that state.", "The rest of the states lies in shells that aren't named, such as most elements' outer s, or in no orbital, as between the atoms.", "These states are calculated without spin–orbit coupling, which would split Tl 6p.", "The remaining notes are on the crystal's structure and ground state.", "The gap in r²SCAN+rVV10 is typically 20 to 30% too narrow, by our tests.", "With spin–orbit coupling a gap in r²SCAN+rVV10 is usually too narrow, so it needn't be nearer the real one than the gap without."], "values": {"filled_shells": {"Tl 6s": {"electrons_per_atom": 1.8, "centre_eV": -4.38, "lower_mark_eV": -6.1, "upper_mark_eV": -0.9}, "Tl 6p": {"electrons_per_atom": 1.0, "centre_eV": null, "lower_mark_eV": null, "upper_mark_eV": -0.5}, "H 1s": {"electrons_per_atom": 1.0, "centre_eV": -6.22, "lower_mark_eV": -6.5, "upper_mark_eV": -5.9}, "S 3p": {"electrons_per_atom": 4.6, "centre_eV": -1.96, "lower_mark_eV": -5.5, "upper_mark_eV": -0.5}}, "shares_within_0.3_eV_of_the_valence_band_top_percent": {"S 3p": 56, "Tl 6p": 25, "Tl 6s": 16, "H 1s": 1, "the rest": 1}, "shares_within_0.3_eV_of_the_conduction_band_bottom_percent": {"Tl 6p": 82, "Tl 6s": 1, "S 3p": 1, "H 1s": 1, "the rest": 14}, "shares_of_the_highest_filled_state_percent": {"S 3p": 53, "Tl 6p": 30, "Tl 6s": 14, "H 1s": 2, "the rest": 1}, "shares_of_the_lowest_empty_state_percent": {"Tl 6p": 83, "H 1s": 3, "the rest": 14}}, "structure": {"cell": {"a": 6.895, "b": 3.986, "c": 9.838, "beta": 101.73}, "sites": [["Tl", "4i", 0.2803, 0, 0.8186], ["H", "4i", 0.4741, 0, 0.5298], ["S", "2a", 0, 0, 0]], "relaxed_in": "r²SCAN+rVV10", "starting_structure": "a calculated one from the Alexandria database"}, "ground_state": {"method": "r²SCAN+rVV10", "program": "our DFT code", "energy_above_hull_meV_per_atom": 49, "magnetic_order": "none"}, "notes_on_the_results": {"notes": ["Part of Tl 6p lies far down, among the s bands, which pull its lower mark down to −11.9 eV, and can pull its centre too, which comes out at −3.16 eV, so neither is given as a value."]}, "run_times": {"this_property": ["Our DFT code, r²SCAN+rVV10 single point with density of states (5 atoms, 147 k-points, 1,536-point k-mesh for the density of states): 12 s on 16 vCPUs (Intel Xeon)."]}}